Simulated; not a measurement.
{"material": "I4₁/amd Mo₂N(001) on Pa-3 PdSb₂(100)", "family": "joints between two conductors", "design": {"substrate": "PdSb2", "film": "Mo2N", "fit": 1}, "method": "One abrupt interface between two stoichiometric slabs in vacuum, at 0 K, with the film strained to the substrate. Indices are on the axes of each space group's standard setting. Each crystal was relaxed beforehand in r²SCAN+rVV10 in VASP. The learned potential PET-MAD ranked its faces and endings, and with D3 chose the arrangement, and but for magnetic metals and some other magnets set the film's thinning and inner displacements and each slab's far face, which DFT holds as they are. r²SCAN+rVV10 in our DFT code (PAW, 480 eV, dipole correction) relaxed up to 6 Å on each side of the interface, and the same atoms of each slab alone, for up to three pairs of endings. The values are those of the pair with the highest work of separation less the cost of its two cuts, which is the potential's less what the bare slabs gain in DFT.", "check_against_measurements": {"summary": "The works were compared with published values for 30 pairs. The 6 pairs of solid elements, whose values rest on estimated surface energies, were 0.27 J/m² off (root mean square), but the 24 of a metal on a carbide, nitride or boride, mostly measured as liquid drops and then raised by 28% (the median by which the solid metals' calculated surface energies exceed their liquids' measured surface tensions), were 1.3 J/m² too high on average, and their differences hardly beat predicting none (1.15 against 1.26 J/m²). The work functions of 41 faces, nearly all of elements, were 0.31 eV off, and 0.11 eV too low on average. Works between other compounds, and the distance, are unchecked. About a fifth of the library was added after this comparison: most of its magnets, ordered alloys and semimetals, every crystal of over 24 atoms, and those with Pr, Nd or a noble gas.", "properties": {"work of separation": {"bar": "missed, with an error in a change of 1.18 J/m², against a bar of 0.45 and 1.44 for predicting no change", "least_change_taken_as_resolved": "1.45 J/m²"}, "contact potential": {"bar": "missed, with an error in a change of 0.41 eV, against a bar of 0.30 and 0.82 for predicting no change", "least_change_taken_as_resolved": "0.45 eV"}}}, "warnings": ["Nothing tests how far the two crystals would react in time, or whether this interface could be grown. Other faces, endings or oxygen contents can give very different values."], "substrate": {"formula": "PdSb2", "space_group": "Pa-3", "lattice_lengths_A": [6.495, 6.495, 6.495], "face": "(100)", "cells_in_the_ending": 1, "outer_planes_before_relaxing": "Sb₂, Pd₂ at 0.8 Å, Sb₂ at 1.6 Å", "on_the_relaxed_bare_face": "each element's outermost atom lies at a depth of 0.0 Å for Sb and 0.9 Å for Pd", "bare_work_function_eV": 4.64}, "film": {"formula": "Mo2N", "space_group": "I4_1/amd", "lattice_lengths_A": [4.255, 4.255, 7.913], "face": "(001)", "cells_in_the_ending": 1, "outer_planes_before_relaxing": "Mo₂N, Mo₂N at 2.1 Å", "on_the_relaxed_bare_face": "each element's outermost atom lies at a depth of 0.0 Å for N and 0.3 Å for Mo", "note": "The lattice lengths are the unstrained crystal's, and the bare levels the strained film's.", "bare_work_function_eV": 3.8}, "fit": "5 cells of Mo₂N(001) on 2 of PdSb₂(100), with [2-10] along [011], in 84.4 Å² and 138 atoms; the film is strained by −3.5% and −3.5% in the plane and +6.2% along its normal", "values": {"work_of_separation_J_per_m2": 1.76, "shortest_distance_across_A": 2.68, "contact_potential_eV": -0.83}, "standard_errors": {}, "definitions": {"work_of_separation_J_per_m2": "The energy to part the interface into two relaxed slabs, with the film still strained.", "shortest_distance_across_A": "The shortest distance between an atom of the substrate and one of the film.", "contact_potential_eV": "The film's work function less the substrate's, on the bare faces that join."}, "search": ["the learned potential PET-MAD, with D3's dispersion, relaxed 32 placings, and has a work of separation of 1.96 J/m² for this one", "PdSb₂ ends, before relaxing and in one cell of its face, in Sb₂, Pd₂ at 0.8 Å, Sb₂ at 1.6 Å", "Mo₂N ends, before relaxing and in one cell of its face, in Mo₂N, Mo₂N at 2.1 Å"], "other_endings": [], "bonding": "shortest distance across 2.68 Å (N–Sb, the film's atom first); contacts within 1.17 times their covalent radii and 0.7 Å of both atoms' shortest: Mo–Sb 11.9 per nm² at 2.80–3.23 Å, Mo–Pd 8.3 per nm² at 2.83–3.23 Å", "structure": {"cell_A": [[6.495, 6.495, 0.0], [-6.495, 6.495, 0.0], [0.0, 0.0, 38.4]], "symbols": "Sb Sb Pd Pd Sb Sb Sb Sb Pd Pd Sb Sb Sb Sb Pd Pd Sb Sb Sb Sb Pd Pd Sb Sb Sb Sb Pd Pd Sb Sb Sb Sb Pd Pd Sb Sb Sb Sb Pd Pd Sb Sb Sb Sb Pd Pd Sb Sb Mo N Mo Mo N Mo Mo N Mo Mo N Mo Mo N Mo Mo N Mo Mo N Mo Mo N Mo Mo N Mo Mo N Mo Mo N Mo Mo N Mo Mo N Mo Mo N Mo Mo N Mo Mo N Mo Mo N Mo Mo N Mo Mo N Mo Mo N Mo Mo N Mo Mo N Mo Mo N Mo Mo N Mo Mo N Mo Mo N Mo Mo N Mo Mo N Mo Mo N Mo Mo N Mo", "substrate_atoms": 48, "positions_from_the_learned_potential_A": [[4.18, 4.78, 7.27], [-0.94, 8.03, 7.27], [-0.05, 3.81, 8.24], [-3.21, 7.06, 8.23], [2.4, 2.99, 8.64], [0.84, 6.24, 8.64], [4.14, 5.63, 10.34], [-0.89, 8.88, 10.35], [-6.47, 6.51, 11.19], [3.22, 3.26, 11.19], [-4.07, 7.32, 11.98], [0.82, 4.07, 11.98], [-2.38, 10.6, 13.62], [-0.8, 7.32, 13.63], [-0.06, 3.26, 14.34], [-3.2, 6.42, 14.38], [2.33, 2.33, 14.88], [0.82, 5.67, 15.26], [4.27, 5.7, 16.93], [-0.69, 9.07, 17.15], [0.16, 0.25, 17.5], [-2.79, 10.09, 18.45], [-3.96, 7.9, 17.58], [0.9, 4.07, 18.15], [-2.31, 4.78, 7.27], [-0.94, 1.54, 7.27], [-0.05, 10.31, 8.24], [3.29, 7.06, 8.23], [2.4, 9.48, 8.64], [-5.66, 6.24, 8.64], [-2.36, 5.63, 10.34], [-0.89, 2.38, 10.35], [0.02, 6.51, 11.19], [3.22, 9.76, 11.19], [2.43, 7.32, 11.98], [0.82, 10.56, 11.98], [-2.48, 4.01, 13.61], [5.62, 7.32, 13.56], [-0.03, 9.72, 14.51], [3.25, 6.47, 14.49], [2.39, 8.88, 15.29], [0.83, 12.15, 15.12], [-2.24, 5.72, 16.9], [-0.9, 2.47, 16.73], [0.1, 6.58, 17.78], [-3.18, 3.34, 17.67], [2.53, 7.39, 18.49], [1.13, 11.02, 18.4], [-2.48, 3.61, 30.77], [-0.51, 4.2, 31.13], [1.4, 11.34, 30.77], [4.67, 8.12, 29.0], [-2.49, 3.56, 28.73], [2.06, 9.4, 28.87], [0.11, 2.28, 26.66], [4.66, 8.11, 26.86], [-2.48, 3.57, 26.59], [-0.53, 4.22, 24.81], [0.11, 2.27, 24.52], [-3.13, 5.52, 24.73], [-2.48, 3.57, 22.47], [-0.56, 4.2, 22.72], [1.47, 11.39, 22.37], [4.65, 8.12, 20.55], [-2.38, 3.6, 20.28], [2.15, 9.45, 20.56], [-3.78, 7.51, 30.77], [-1.81, 8.1, 31.13], [0.1, 2.25, 30.77], [-3.13, 5.52, 29.0], [-3.79, 7.46, 28.73], [-5.73, 6.8, 28.87], [-1.19, 6.17, 26.66], [-3.14, 5.52, 26.86], [-3.78, 7.47, 26.59], [-1.82, 8.12, 24.8], [-1.19, 6.17, 24.53], [2.06, 2.92, 24.73], [-3.78, 7.47, 22.47], [-1.84, 8.1, 22.67], [0.11, 2.26, 22.36], [-3.11, 5.5, 20.54], [-3.74, 7.45, 20.35], [-5.67, 6.73, 20.52], [0.12, 8.81, 30.77], [2.09, 9.4, 31.13], [-2.5, 10.04, 30.77], [0.77, 6.82, 29.0], [0.11, 8.76, 28.73], [-1.83, 8.1, 28.87], [2.71, 7.47, 26.66], [0.76, 6.82, 26.86], [0.12, 8.77, 26.59], [2.06, 9.42, 24.8], [2.72, 7.48, 24.52], [-0.52, 10.72, 24.74], [0.11, 8.78, 22.52], [2.06, 9.42, 22.67], [-2.51, 10.05, 22.43], [0.76, 6.84, 20.67], [0.15, 8.77, 20.43], [-1.84, 8.2, 20.59], [5.31, 6.21, 30.77], [-5.71, 6.8, 31.13], [2.7, 7.45, 30.77], [-0.53, 10.72, 29.0], [5.3, 6.16, 28.73], [3.36, 5.5, 28.87], [1.41, 11.37, 26.66], [-0.54, 10.71, 26.86], [5.32, 6.17, 26.59], [-5.72, 6.82, 24.79], [1.42, 11.37, 24.51], [4.67, 8.11, 24.74], [5.33, 6.15, 22.46], [-5.73, 6.82, 22.65], [2.77, 7.49, 22.4], [-0.6, 10.68, 20.56], [5.37, 6.2, 20.31], [3.45, 5.53, 20.59], [1.41, 4.91, 30.77], [3.38, 5.5, 31.13], [-1.2, 6.15, 30.77], [2.07, 2.92, 29.0], [1.41, 4.86, 28.73], [-0.54, 4.2, 28.87], [-2.49, 10.07, 26.66], [2.06, 2.92, 26.86], [1.42, 4.87, 26.59], [3.36, 5.52, 24.79], [-2.48, 10.07, 24.54], [0.77, 6.81, 24.73], [1.41, 4.87, 22.64], [3.37, 5.53, 22.68], [-1.19, 6.16, 22.39], [2.08, 2.94, 20.61], [1.49, 4.92, 20.61], [-0.45, 4.24, 20.62]], "relaxed_positions_A": [[4.18, 4.78, 7.27], [-0.94, 8.03, 7.27], [-0.05, 3.81, 8.24], [-3.21, 7.06, 8.23], [2.4, 2.99, 8.64], [0.84, 6.24, 8.64], [4.14, 5.63, 10.34], [-0.89, 8.88, 10.35], [-6.47, 6.51, 11.19], [3.22, 3.26, 11.19], [-4.07, 7.32, 11.98], [0.82, 4.07, 11.98], [-2.4, 10.55, 13.64], [-0.77, 7.27, 13.64], [-0.06, 3.22, 14.33], [-3.19, 6.39, 14.34], [2.33, 2.29, 14.89], [0.84, 5.61, 15.28], [4.25, 5.72, 16.96], [-0.66, 9.07, 17.13], [0.16, 0.24, 17.52], [-2.78, 10.09, 18.51], [-3.99, 7.94, 17.6], [0.86, 4.11, 18.22], [-2.31, 4.78, 7.27], [-0.94, 1.54, 7.27], [-0.05, 10.31, 8.24], [3.29, 7.06, 8.23], [2.4, 9.48, 8.64], [-5.66, 6.24, 8.64], [-2.36, 5.63, 10.34], [-0.89, 2.38, 10.35], [0.02, 6.51, 11.19], [3.22, 9.76, 11.19], [2.43, 7.32, 11.98], [0.82, 10.56, 11.98], [-2.49, 3.96, 13.6], [5.66, 7.25, 13.59], [-0.02, 9.69, 14.46], [3.27, 6.44, 14.46], [2.4, 8.84, 15.28], [0.86, 12.1, 15.15], [-2.28, 5.76, 16.89], [-0.88, 2.49, 16.74], [0.09, 6.6, 17.79], [-3.19, 3.36, 17.65], [2.56, 7.4, 18.54], [1.12, 11.04, 18.47], [-2.48, 3.61, 30.84], [-0.51, 4.2, 31.21], [1.41, 11.34, 30.84], [4.67, 8.12, 29.08], [-2.48, 3.56, 28.81], [2.07, 9.4, 28.95], [0.12, 2.27, 26.73], [4.66, 8.11, 26.94], [-2.47, 3.57, 26.67], [-0.51, 4.22, 24.92], [0.12, 2.26, 24.57], [-3.13, 5.52, 24.77], [-2.47, 3.57, 22.53], [-0.55, 4.2, 22.81], [1.45, 11.38, 22.4], [4.62, 8.1, 20.65], [-2.41, 3.58, 20.38], [2.11, 9.41, 20.62], [-3.77, 7.51, 30.84], [-1.8, 8.09, 31.21], [0.11, 2.25, 30.84], [-3.12, 5.52, 29.08], [-3.78, 7.46, 28.81], [-5.72, 6.8, 28.95], [-1.18, 6.17, 26.73], [-3.13, 5.51, 26.94], [-3.77, 7.46, 26.67], [-1.82, 8.12, 24.91], [-1.18, 6.16, 24.59], [2.06, 2.92, 24.78], [-3.77, 7.44, 22.53], [-1.83, 8.1, 22.76], [0.12, 2.26, 22.4], [-3.16, 5.49, 20.63], [-3.77, 7.44, 20.41], [-5.72, 6.75, 20.58], [0.12, 8.8, 30.84], [2.09, 9.39, 31.21], [-2.49, 10.04, 30.84], [0.78, 6.82, 29.08], [0.11, 8.76, 28.81], [-1.83, 8.1, 28.95], [2.72, 7.47, 26.73], [0.77, 6.81, 26.94], [0.13, 8.76, 26.67], [2.07, 9.42, 24.9], [2.73, 7.47, 24.58], [-0.51, 10.71, 24.79], [0.12, 8.77, 22.59], [2.07, 9.43, 22.75], [-2.52, 10.03, 22.45], [0.8, 6.83, 20.71], [0.12, 8.76, 20.51], [-1.86, 8.16, 20.65], [5.32, 6.21, 30.84], [-5.7, 6.79, 31.21], [2.7, 7.44, 30.84], [-0.52, 10.71, 29.08], [5.31, 6.16, 28.81], [3.37, 5.5, 28.95], [1.42, 11.37, 26.73], [-0.53, 10.71, 26.94], [5.32, 6.17, 26.67], [-5.71, 6.82, 24.9], [1.42, 11.37, 24.56], [4.68, 8.11, 24.78], [5.32, 6.16, 22.52], [-5.73, 6.82, 22.74], [2.74, 7.48, 22.45], [-0.57, 10.68, 20.67], [5.34, 6.18, 20.4], [3.43, 5.52, 20.65], [1.42, 4.91, 30.84], [3.39, 5.49, 31.21], [-1.19, 6.14, 30.84], [2.08, 2.92, 29.08], [1.41, 4.86, 28.81], [-0.53, 4.2, 28.95], [-2.48, 10.07, 26.73], [2.07, 2.91, 26.94], [1.43, 4.87, 26.67], [3.35, 5.51, 24.91], [-2.47, 10.06, 24.6], [0.77, 6.8, 24.79], [1.41, 4.87, 22.74], [3.38, 5.52, 22.77], [-1.19, 6.15, 22.41], [2.07, 2.92, 20.7], [1.46, 4.89, 20.72], [-0.49, 4.23, 20.67]], "largest_force_eV_per_A": 0.046}, "run_times": ["structure search with the learned potential PET-MAD and D3 (138 atoms): 226 s on 16 vCPUs (AMD EPYC).", "r²SCAN+rVV10 relaxation of a slab in our DFT code, 3 runs (48 to 138 atoms): 124 to 409 s each on 16 vCPUs (Intel Xeon).", "r²SCAN+rVV10 single point of a slab in our DFT code, 3 runs (48 to 138 atoms): 80 to 632 s each on 16 vCPUs (Intel Xeon)."]}